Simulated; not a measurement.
{"formula": "CaHf(AsO4)2", "space_group": "C2/m", "property": "refractive index and optical absorption", "method": {"name": "r²SCAN by independent particles, moved to HSE06's gap, without excitons, local fields, phonons or spin–orbit coupling", "program": "dft", "known_error": "In our tests on 54 crystals with direct gaps over 1.2 eV, it missed the refractive index measured below the gap by 3% on average, while Abbe numbers were about a quarter too high, and absorption near the edge was often only half the measured."}, "notes": ["Coordinates of k are in the reciprocal axes of the conventional cell.", "The remaining notes are on the crystal's structure and ground state.", "The gap in r²SCAN is typically 20 to 30% too narrow, by our tests."], "structure": {"cell": {"a": 8.372, "b": 5.594, "c": 7.188, "beta": 89.81}, "sites": [["Ca", "2a", 0, 0, 0], ["Hf", "2c", 0, 0, 0.5], ["As", "4i", 0.3594, 0, 0.2626], ["O", "4i", 0.2386, 0, 0.4499], ["O", "4i", 0.2726, 0, 0.058], ["O", "8j", 0.0242, 0.2499, 0.7165]], "relaxed_in": "r²SCAN", "starting_structure": "a calculated one, made by putting other elements into a structure from the Materials Project or the Crystallography Open Database and relaxing it with the learned potential PET-OMat"}, "values": {"refractive_index_at_long_wavelengths": 1.75, "electronic_permittivity": 3.06, "refractive_index_at_589_nm": 1.77, "refractive_index_at_589_nm_by_polarisation": {"along b": 1.75, "along a": 1.77, "along c": 1.79}, "birefringence_at_long_wavelengths": 0.044, "birefringence_at_589_nm": 0.045, "abbe_number": 52, "onset_of_direct_absorption_at_1_per_μm_eV": 6.4, "onset_above_band_gap_eV": 0.97, "onset_of_direct_absorption_at_10_per_μm_eV": 6.99, "direct_absorption_at_589_nm_per_μm": 0, "efficiency_of_an_ideal_solar_cell_0.5_μm_thick_by_direct_absorption_percent": 0.0}, "ground_state": {"method": "r²SCAN", "program": "dft", "energy_above_hull_meV_per_atom": 30, "magnetic_order": "none"}, "notes_on_the_results": {"notes": ["Every transition is moved up by 1.26 eV, which makes the least direct gap 5.48 eV, as in HSE06. The band gap in HSE06 is 5.43 eV, and without phonons nothing is absorbed between the two.", "The transition across r²SCAN's least direct gap, at the zone-boundary point k = (1, 0, 0), is forbidden or nearly so: its Kane energy 2|p|²/m is under 0.01 eV. The first transition at that point whose mean Kane energy is 1 eV or more lies 2.03 eV higher.", "Direct absorption that is under 1 per μm, but can still matter in a thick piece, begins at the least direct gap of 5.48 eV.", "Some polarisation reaches 1 per μm at 5.63 eV, and at 6.63 eV all of them do, a spread of 0.99 eV. The first polarisation lies along b and the last at 45° from c, 90° apart. In between, the strongest absorption falls back to 1.9 per μm, at 6.28 eV.", "Up to 12 eV, the mean ε₂, smoothed, has peaks of 3.7 at 8.4 eV, 3.6 at 9.2 eV and 3.8 at 10.6 eV.", "The onsets share the error of HSE06's gap. In our tests on crystals other than halides to which it gave 4 to 6 eV, HSE06 missed 14 measured band gaps by 0.4 eV on average, nearly always too narrow, and 28 edges of absorption by as much, either way."]}, "run_times": {"this_property": ["HSE06 single point with band energies (12 atoms, 36 k-points, bands at 2 k-points): 15 s on 16 vCPUs (AMD EPYC).", "r²SCAN single point with independent-particle optics, 2 runs (12 atoms, 96 k-points): 15 s (1 k-point for the optics, 32 empty bands) and 3.0 min (47 empty bands) on 4 vCPUs (AMD EPYC).", "Together these used 17 vCPU-minutes."]}}